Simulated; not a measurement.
{"formula": "LaBi2O4F", "space_group": "P4/mmm", "property": "elastic stiffness", "method": {"name": "r²SCAN, from the stresses under strains of about 1% with the atoms relaxed, at 0 K", "program": "dft", "known_error": "In our tests of r²SCAN on semiconductors and insulators without moments, the bulk modulus was typically 6% from the measured one (167 crystals), and the shear modulus 4%, mostly too high (57)."}, "notes": ["The constants are the independent ones, in Voigt's notation, with x along a and y in the plane of a and b.", "The values leave out spin–orbit coupling.", "The remaining notes are on the crystal's structure and ground state.", "The gap in r²SCAN is typically 20 to 30% too narrow, by our tests.", "With spin–orbit coupling a gap in r²SCAN is usually too narrow, so it needn't be nearer the real one than the gap without."], "structure": {"cell": {"a": 3.895, "c": 8.767}, "sites": [["La", "1a", 0, 0, 0], ["Bi", "2h", 0.5, 0.5, 0.2995], ["O", "4i", 0, 0.5, 0.1755], ["F", "1b", 0, 0, 0.5]], "relaxed_in": "r²SCAN", "starting_structure": "a calculated one from the Open Quantum Materials Database"}, "values": {"bulk_modulus_GPa": null, "shear_modulus_GPa": null, "young_modulus_GPa": null, "poisson_ratio": null, "elastically_stable": false, "elastic_constants_GPa": {"C11": 169, "C12": 76.5, "C13": 37.0, "C33": 134, "C44": -61.9, "C66": 70.4}, "density_g_per_cm3": 7.99}, "ground_state": {"method": "r²SCAN", "program": "dft", "energy_above_hull_meV_per_atom": 89, "magnetic_order": "none"}, "notes_on_the_results": {"notes": ["The crystal is mechanically unstable, and has no moduli: the strain ε₄ lowers its energy."]}, "run_times": {"this_property": ["r²SCAN relaxation in a fixed cell for the elastic constants, 5 runs (8 atoms, 128 k-points): from 9 s (1 step) to 30 s (5 steps) on 4 vCPUs (AMD EPYC), summing to 1.9 min."]}}